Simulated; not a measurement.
{"material": "amorphous LaAlO₃", "defect": "interstitial H", "method": "These results are calculated by density functional theory, in the hybrid HSE06 unless a key names another functional. The film is modelled by 6 periodic cells, with no surface, which were chosen from 8 for a low energy and a wide gap. First the learned potential PET-MAD-S 1.6 quenched them from the melt at about 60 K/ps, with springs to keep hot anions from pairing. r²SCAN then aged each by keeping whichever of over 100 local disturbances lowered it, and r²SCAN+rVV10 relaxed it to zero stress. Plain r²SCAN then relaxed its atoms once more. Each site is a random hollow of a cell. The film only relaxes about the defect, and isn't melted or annealed with it, so an impurity that was there during growth may be bonded otherwise. The search can move the defect by a bond or more, and to another place at each charge. Our plane-wave PAW DFT code relaxed each charge at fixed volume and spin, first in r²SCAN (500 eV) from distorted starts and from the neighbouring charges' structures, and then in HSE06 (450 eV) from the best of those, at the k-point (¼, ¼, ¼), with Γ too for the band edges. Spin–orbit coupling and zero-point motion are left out. Charged cells have Kumagai and Oba's correction, and vertical levels that of Gake et al., both in our own code, with the film's dielectric constants from perturbation theory in r²SCAN, at Γ in one to three of its cells.", "known_error": "In our tests, mostly on vacancies, H and main-group guests in oxides and nitrides, a site's thermodynamic level in HSE06 moved by 0.05 eV in VASP at the same structures (root mean square), by 0.2 in a cell four times as large, and by 0.2 with 60% more starts, which moved a mean of six sites by 0.1. Most hardly moved, and a few by 1 eV or more. Those starts moved HSE06's vertical levels by 0.4 eV, and formation energies in both HSE06 and r²SCAN by 0.2, apart from two sites in Si₃N₄. Where we compared them, HSE06's gaps of such cells lay from about 1.5 eV under measured ones (SiO₂ and AlN) to about 1 over (Nb₂O₅), so whether a level near an edge is in a real film's gap isn't settled.", "check_against_measurements": "In HSE06, eleven vertical levels in amorphous oxides were 0.9 eV from measured absorption, photoemission and detrapping energies (root mean square), which misses our bar of 0.6, though an absorption also has the attraction that these leave out. The error in a change was 1.2 eV, against 2.1 for predicting none. HSE06's thermodynamic levels in two silicate glasses failed against redox potentials in melts: under 80% of pairs were in order, and changes were worse than predicting none. A melt compensates each charge and these cells don't, and the errors follow the defect's charge, by about 1 eV for each unit.", "definitions": "A level is the Fermi level at which two relaxed charges are equal in energy, whatever barrier lies between them. A vertical level keeps the atoms of its first charge, and has no attraction between electron and hole. Each method's edges are its own highest filled and lowest empty levels of the same cell with nothing added. They can be tail states, and they and the film's own traps can lie on the miscoordinated atoms that a fast quench leaves. U is the level at which a charge gains an electron less that at which it loses one. It is given only at sites where every carrier is on or beside the defect, so its mean needn't be the difference of the mean levels. A carrier counts as spread if under about half of it lies in a sphere of 15 atoms' volume. So small a cell can't hold a shallow, hydrogen-like state. A state with no unpaired electron is spin-restricted. Each method has its own state of each charge, which is the lowest that it found, except that one with a spread carrier has to be 0.7 eV lower to count, and one with a carrier trapped elsewhere 0.5 eV. Charges that weren't tried can be lower, as the film itself can trap further carriers. A bond is any contact within 0.45 Å of the covalent radii's sum that no third atom bridges at over 80°. Formation energies have the Fermi level at the method's own valence edge, and exchange atoms with H₂ molecules. They leave out what the glass itself gained, where undoing the defect shows a gain. An atom's spin or share is that in its Voronoi cell.", "charges_tried": ["+1", "0", "−1"], "site": "3 of 6", "place_angstrom": [10.26, 11.37, 0.09], "the_host_cells_atoms_by_number_of_bonds_in_r2scan": {"Al": {"4": 19, "5": 2}, "La": {"6": 5, "7": 14, "8": 1, "9": 1}, "O": {"3": 23, "4": 38, "5": 2}}, "structure_before_relaxing_made_from_the_r2scan_host": {"lattice_angstrom": [[11.332, 0.289, -0.009], [0.288, 11.696, -0.043], [-0.014, -0.048, 11.391]], "positions_angstrom": {"Al1": [4.22, 6.89, 7.41], "Al2": [6.36, 9.76, 7.39], "Al3": [9.14, 10.61, 2.64], "Al4": [6.61, 5.69, 11.42], "Al5": [6.02, 2.15, 4.17], "Al6": [5.39, 3.03, 1.18], "Al7": [9.27, 9.07, 5.25], "Al8": [6.73, 0.78, 8.24], "Al9": [10.69, 9.24, 0.41], "Al10": [2.46, 10.74, 2.76], "Al11": [7.41, 11.11, 5.25], "Al12": [1.83, 2.21, 9.28], "Al13": [9.64, 5.77, 4.71], "Al14": [2.27, 3.76, 0.57], "Al15": [2.52, 9.67, 0.08], "Al16": [8.37, 2.14, 6.21], "Al17": [7.69, 10.4, 10.29], "Al18": [0.33, 8.42, 3.4], "Al19": [1.83, 5.72, 2.81], "Al20": [10.42, 1.6, 8.35], "Al21": [4.08, 7.48, 1.73], "La22": [7.16, 7.53, 2.71], "La23": [0.74, 7.24, 6.71], "La24": [10.28, 5.28, 1.05], "La25": [4.07, 8.84, 4.82], "La26": [1.41, 10.44, 8.62], "La27": [11.18, 1.09, 0.65], "La28": [5.16, 8.24, 10.09], "La29": [1.58, 6.44, 10.12], "La30": [5.7, 11.02, 2.06], "La31": [7.32, 6.85, 6.57], "La32": [8.86, 7.44, 9.9], "La33": [4.57, 4.0, 8.62], "La34": [3.71, 0.55, 6.22], "La35": [1.33, 3.65, 6.16], "La36": [4.19, 0.34, 10.24], "La37": [10.05, 4.83, 7.87], "La38": [11.36, 0.13, 5.2], "La39": [4.44, 5.01, 4.81], "La40": [2.5, 2.06, 3.14], "La41": [8.19, 2.7, 10.36], "La42": [8.75, 2.63, 3.09], "O43": [0.9, 5.41, 8.15], "O44": [11.14, 5.66, 5.6], "O45": [5.4, 5.62, 7.05], "O46": [6.68, 6.4, 9.81], "O47": [0.99, 8.23, 8.74], "O48": [1.59, 5.32, 1.06], "O49": [2.4, 3.65, 10.2], "O50": [7.17, 2.9, 5.22], "O51": [5.68, 11.31, 8.11], "O52": [2.44, 10.52, 6.48], "O53": [1.12, 2.66, 1.25], "O54": [5.78, 10.42, 5.69], "O55": [2.11, 4.34, 3.9], "O56": [7.66, 9.73, 2.36], "O57": [4.38, 2.38, 4.61], "O58": [1.89, 9.23, 3.41], "O59": [7.91, 9.44, 6.34], "O60": [3.21, 10.84, 1.17], "O61": [9.77, 1.91, 5.15], "O62": [5.22, 8.37, 7.45], "O63": [3.37, 9.92, 9.95], "O64": [4.96, 8.77, 2.56], "O65": [3.75, 3.53, 1.46], "O66": [8.91, 7.47, 4.58], "O67": [0.89, 0.22, 2.89], "O68": [9.0, 2.55, 7.82], "O69": [10.5, 9.46, 2.22], "O70": [1.67, 1.52, 5.32], "O71": [3.71, 6.55, 9.04], "O72": [6.22, 3.98, 11.37], "O73": [3.38, 6.54, 3.02], "O74": [3.4, 4.09, 6.66], "O75": [10.83, 7.5, 11.33], "O76": [9.23, 0.47, 2.06], "O77": [9.17, 9.74, -0.37], "O78": [10.13, 1.41, 10.04], "O79": [1.7, 0.75, 10.23], "O80": [11.07, 11.86, 7.42], "O81": [11.04, 9.12, 5.07], "O82": [8.59, 5.1, 5.97], "O83": [5.89, 6.99, 4.61], "O84": [8.08, 6.33, 0.85], "O85": [9.42, 4.93, 10.08], "O86": [7.49, 0.6, 6.64], "O87": [9.46, 3.07, 0.93], "O88": [0.76, 9.86, 11.37], "O89": [0.43, 2.48, 8.23], "O90": [7.25, 9.23, 8.97], "O91": [6.58, 0.5, 3.95], "O92": [6.18, 2.37, 8.69], "O93": [3.1, 7.04, 6.08], "O94": [3.8, 11.29, 3.76], "O95": [7.56, 0.32, 9.71], "O96": [3.06, 8.03, 0.41], "O97": [5.42, 6.73, 0.87], "O98": [9.02, 10.65, 4.44], "O99": [5.25, 1.35, 0.69], "O100": [0.45, 6.73, 3.13], "O101": [9.46, 4.92, 3.2], "O102": [3.29, 1.79, 8.36], "O103": [9.52, 7.13, 7.76], "O104": [6.15, 10.3, -0.23], "O105": [6.32, 3.06, 2.68], "H106": [10.26, 11.37, 0.09]}}, "gap_in_hse06_ev": 5.32, "gap_in_r2scan_ev": 4.25, "levels": [{"charges": "+1/0", "above_valence_edge_in_hse06_ev": 5.12, "below_conduction_edge_in_hse06_ev": 0.2, "above_valence_edge_in_r2scan_ev": 4.25}, {"charges": "0/−1", "above_valence_edge_in_hse06_ev": 2.44, "below_conduction_edge_in_hse06_ev": 2.88, "above_valence_edge_in_r2scan_ev": 1.55}, {"charges": "+1/−1", "above_valence_edge_in_hse06_ev": 3.78, "below_conduction_edge_in_hse06_ev": 1.54, "above_valence_edge_in_r2scan_ev": 2.9}], "vertical_levels": [{"from_charge": "0", "to_charge": "+1", "above_valence_edge_in_hse06_ev": 3.47, "below_conduction_edge_in_hse06_ev": 1.85}, {"from_charge": "−1", "to_charge": "0", "above_valence_edge_in_hse06_ev": 0.15, "below_conduction_edge_in_hse06_ev": 5.18}], "u_by_charge_in_hse06_ev": {"0": -2.68}, "states_in_hse06": [{"charge": "+1", "unpaired_electrons": 0, "carriers": "on or beside the defect", "lowest_of_the_charges_tried_at_fermi_levels": "below 3.78 eV", "formation_energy_in_hse06_ev": -3.38, "formation_energy_in_r2scan_ev": -2.53, "correction_included_in_hse06_ev": 0.14, "bonds_of_the_added_H": "O at 1.01, La at 2.63 Å", "unpaired_electrons_tried_in_either_method": [0], "starts": {"HSE06": 1, "r²SCAN": 25}, "largest_force_ev_per_angstrom": 0.046, "relaxed_positions_of_atoms_that_moved_over_0.15_angstrom": {"La41": [8.16, 2.9, 10.36], "O78": [10.05, 1.12, 9.93], "O95": [7.71, 0.28, 9.68], "H106": [9.53, 12.29, -1.59]}}, {"charge": "0", "unpaired_electrons": 1, "carriers": "on or beside the defect", "formation_energy_in_hse06_ev": 1.74, "formation_energy_in_r2scan_ev": 1.71, "bonds_of_the_added_H": "O at 1.01 Å", "atoms_with_most_spin": [{"atom": "H106", "spin": 0.38}, {"atom": "La41", "spin": 0.15, "from_the_added_atom_angstrom": 3.1, "bonds": "O at 2.32, O at 2.45, O at 2.53, O at 2.56, O at 2.66, O at 2.67, O at 2.81 Å"}], "unpaired_electrons_tried_in_either_method": [1], "starts": {"HSE06": 1, "r²SCAN": 30}, "largest_force_ev_per_angstrom": 0.021, "relaxed_positions_of_atoms_that_moved_over_0.15_angstrom": {"Al3": [9.11, 10.45, 2.64], "La27": [11.36, 1.13, 0.58], "O53": [1.37, 2.56, 1.2], "O65": [3.83, 3.76, 1.54], "O76": [9.22, 0.32, 1.97], "O87": [9.67, 3.06, 1.0], "O99": [4.89, 1.39, 0.84], "H106": [8.76, 12.33, 1.33]}}, {"charge": "−1", "unpaired_electrons": 0, "lowest_of_the_charges_tried_at_fermi_levels": "above 3.78 eV", "formation_energy_in_hse06_ev": 4.18, "formation_energy_in_r2scan_ev": 3.27, "correction_included_in_hse06_ev": 0.07, "bonds_of_the_added_H": "La at 2.35, La at 2.44 Å", "unpaired_electrons_tried_in_either_method": [0], "starts": {"HSE06": 2, "r²SCAN": 18}, "largest_force_ev_per_angstrom": 0.036, "relaxed_positions_of_atoms_that_moved_over_0.15_angstrom": {"Al11": [7.41, 11.31, 5.21], "Al16": [8.43, 2.96, 6.1], "La35": [1.35, 3.57, 6.03], "La37": [10.21, 4.85, 8.06], "La38": [11.03, 0.41, 4.94], "La40": [2.62, 2.0, 2.99], "La42": [8.53, 2.59, 2.84], "O50": [6.84, 3.08, 5.43], "O52": [2.71, 10.31, 6.54], "O53": [1.26, 2.58, 1.15], "O54": [5.92, 10.39, 5.63], "O57": [4.28, 2.28, 4.67], "O59": [7.97, 9.13, 6.5], "O61": [9.62, 2.22, 5.01], "O65": [3.8, 3.72, 1.42], "O66": [8.89, 7.31, 4.64], "O76": [9.46, 0.43, 2.38], "O80": [11.16, 11.96, 7.25], "O82": [8.73, 4.79, 6.02], "O87": [9.6, 3.03, 0.91], "O91": [6.63, 0.66, 3.89], "O98": [8.92, 10.54, 4.51], "O99": [4.71, 1.36, 0.94], "O103": [9.41, 6.98, 7.83], "O105": [6.11, 3.25, 2.83], "H106": [7.45, 13.55, 0.91]}}]}